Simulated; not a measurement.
{"formula": "CsPaGeO5", "space_group": "C2/c", "property": "Bader charges", "method": {"name": "r²SCAN, with Bader's analysis of the density", "program": "our DFT code", "known_error": "In our tests on over 100 crystals, our DFT code's and VASP's mean charges of an element differed by 0.01 e in the median, and by about 0.3 e at most, in perchlorates, where our DFT code's match a calculation with all the electrons."}, "notes": ["Sites are numbered by element in the order of the structure's list, and are given only where an element's atoms differ by 0.05 e or more.", "A Bader charge is not an oxidation state: in a salt it's usually smaller, and in an alloy it also counts how the atoms share the space.", "Our own script averages the atoms' charges, and gives any maximum of the density on a bond between two like atoms of a non-metal or metalloid to those atoms.", "The values leave out spin–orbit coupling.", "The remaining notes are on the crystal's structure and ground state.", "Few compounds of Pa have been made, so a missing competing phase is likelier than usual.", "Where empty 5f levels set the gap, that in r²SCAN can be far narrower than a hybrid functional's, and we haven't tested it against measurement.", "With spin–orbit coupling a gap in r²SCAN is usually too narrow, so it needn't be nearer the real one than the gap without."], "values": {"mean_charges_e": {"Cs": 0.86, "Pa": 3.03, "Ge": 2.46, "O": -1.27}, "charges_of_unlike_sites_e": {"O1": -1.2, "O2": -1.28, "O3": -1.29}, "mean_basin_volumes_Å3": {"Cs": 32.8, "Pa": 16.2, "Ge": 8.5, "O": 16.7}}, "structure": {"cell": {"a": 7.624, "b": 10.109, "c": 8.166, "beta": 116.22}, "sites": [["Cs", "4e", 0, 0.3353, 0.25], ["Pa", "4a", 0, 0, 0], ["Ge", "4e", 0, 0.693, 0.25], ["O", "4e", 0, 0.0528, 0.25], ["O", "8f", 0.0714, 0.2017, 0.6161], ["O", "8f", 0.1989, 0.4113, 0.883]], "relaxed_in": "r²SCAN", "starting_structure": "a calculated one from the Alexandria database"}, "ground_state": {"method": "r²SCAN", "program": "our DFT code", "energy_above_hull_meV_per_atom": 37, "magnetic_order": "none"}, "run_times": {"this_property": ["Our DFT code, r²SCAN single point with Bader charges (16 atoms, 150 k-points): 24 s on 16 vCPUs (AMD EPYC)."]}}